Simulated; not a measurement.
{"material": "amorphous SiO₂/largely crystalline HfO₂ with an oxide layer of 75% Ca and 25% Zr", "family": "dipole layers between amorphous silica and largely crystalline hafnia", "design": {"dopant": "Ca", "codopant": "Zr", "share": 25}, "added_cations_1e14_per_cm2": {"Ca": 5.44, "Zr": 1.81}, "method": "Learned potentials made this structure. NEP89 quenched the two films, and PET-MAD relaxed them, and then, with every mass set to 25 u, melted the middle of the stack at 5000 K, held it at 3200 K for 4.5 ps, cooled it to 1400 K in 9 ps and then to 100 K, and relaxed it. r²SCAN at 500 eV (PAW, Γ point, dipole correction) then relaxed it for up to 12 steps, towards 0.12 eV/Å. Atoms tagged 0 stayed where the potentials put them, and those tagged 2 moved as one body. The undoped stacks' and crystalline oxides' values were calculated beforehand in the DFT code, with the same PAW files. A threshold shift is the vacuum step of a blank, which is the same stack with a layer of HfO₂, less this stack's.", "check_against_measurements": "This method missed its check: for six elements, differences between mean shifts were 0.32 V off, where 0.25 was allowed and predicting no change gives 0.44. That supports a large change's direction, and not its size. The other quantities are unchecked. No measured shift was compared for Ca. No measured shift was compared for Zr.", "limits": "There is no silicon channel, gate metal or fixed charge, and the layer was put at the interface by hand. The potentials have no explicit long-range electrostatics. PET-MAD's energies favour large dipoles more than r²SCAN's do, so it probably exaggerates differences between layers. The slab's free faces can set its gap. The melt's height is fixed by an assumed volume for each oxide, which the added thickness mostly repeats.", "note": "This is one small glass. Its step scatters from glass to glass by 0.6 to 1.2 V, depending on the layer, so only the mean of many is a prediction. A state's shares are as the DFT code divides it among the atoms, and another division would give other shares.", "zero_of_the_shifts": "The blank only adds HfO₂ to HfO₂, which should shift nothing, yet its vacuum step lies 0.26 ± 0.05 V from that of the stack with no layer, for an unknown cause. So the zero of these shifts is unsure by about that much, and those from the blank were mostly more negative than the measured ones.", "threshold_shift_of_all_cells_V": {"mean": -0.646, "standard_error": 0.07, "cells": 127, "mean_from_the_stack_with_no_layer": -0.382}, "r2SCAN": {"vacuum_step_hafnia_less_silica_eV": -0.976, "slab_gap_eV": 4.309, "highest_filled_state_shares": {"Si": 0.03, "O": 0.93, "Hf": 0.0, "Ca": 0.02, "Zr": 0.02}, "lowest_empty_state_shares": {"Si": 0.11, "O": 0.56, "Hf": 0.22, "Ca": 0.09, "Zr": 0.03}, "threshold_shift_V": -0.876, "largest_force_left_eV_per_angstrom": 0.118, "dopants": {"Ca": {"effective_coordination_number": 4.77, "oxygen_bond_angstrom": 2.349, "share_of_its_oxygens_on_Si": 0.52, "share_of_its_oxygens_on_Hf": 0.38}, "Zr": {"effective_coordination_number": 4.85, "oxygen_bond_angstrom": 2.047, "share_of_its_oxygens_on_Si": 0.27, "share_of_its_oxygens_on_Hf": 0.55}}, "Si_O_Si_bridges": 43, "oxygens_on_one_Si": 9, "O_O_bonds": 0}, "structure_from_the_learned_potentials": {"cell_angstrom": [10.5, 10.5, 29.0], "elements": "Si Si Si O O O O O Si O O O O O O O O O Si O Si O O O Si O O O O O Si O Si O O Si Si O Si Si Si O O O Si O O O Si O O Si O Si Si O O O O O O O O Si O O O Si Si O Si Si Hf O O Hf Hf O Hf O O O O O O Hf O Hf O Hf Hf O O Hf Hf O O O O Hf O O Hf O O O O Hf Hf Hf O Hf O O O O O Hf O O O O O Hf O Hf Hf O Hf O O O Hf O Hf O O O O O Hf O O O O Ca O O Zr O Ca Ca O O O O Ca O Ca Ca Zr O", "tags": "101000110010010110110100101010110101100011110110011011010001100101011000122122212221121222221212122211121121112211112121112121221111222221211121111111111111111111", "positions_angstrom": [[4.992, 6.311, 11.232], [5.356, 6.507, 5.989], [5.597, 1.41, 9.314], [4.18, 5.397, 5.828], [1.628, 4.806, 5.756], [1.114, 8.47, 7.923], [4.63, 2.034, 10.549], [8.438, 5.105, 12.652], [8.049, 5.33, 6.201], [6.78, 2.412, 8.654], [0.814, 0.05, 12.968], [6.089, 2.103, 6.137], [2.906, 4.525, 8.052], [2.444, 2.657, 12.003], [0.042, 10.028, 6.124], [8.819, 1.122, 13.244], [6.147, 0.361, 13.272], [6.75, 5.894, 5.396], [2.812, 5.64, 9.317], [3.926, 5.317, 10.466], [1.043, 8.726, 6.331], [5.409, 7.526, 10.05], [2.514, 9.02, 5.772], [9.442, 9.755, 8.457], [1.183, 2.279, 9.063], [4.476, 9.098, 7.675], [1.911, 8.142, 12.435], [7.927, 3.803, 6.709], [3.082, 9.634, 14.149], [8.487, 1.21, 6.906], [9.578, 5.22, 11.5], [1.019, 3.732, 9.438], [0.017, 8.71, 9.081], [1.828, 4.796, 13.539], [3.513, 2.834, 6.115], [2.239, 9.762, 12.816], [10.328, 1.068, 13.809], [0.571, 7.324, 5.67], [4.574, 1.642, 6.488], [4.758, 7.742, 8.509], [3.172, 1.576, 11.05], [0.049, 3.964, 11.757], [6.125, 0.024, 9.829], [3.204, 0.054, 11.722], [0.358, 5.767, 6.109], [2.184, 1.281, 9.779], [0.728, 8.89, 10.497], [5.62, 6.753, 7.572], [9.351, 6.058, 8.635], [1.588, 6.286, 10.261], [9.041, 5.142, 9.957], [4.083, 9.208, 6.094], [4.603, 7.251, 12.472], [1.275, 3.562, 12.713], [9.804, 0.37, 7.328], [9.57, 7.459, 9.353], [4.896, 7.964, 5.37], [0.142, 5.61, 7.73], [4.504, 1.344, 8.093], [6.9, 2.921, 13.166], [6.07, 5.192, 11.774], [0.369, 1.413, 8.033], [4.37, 0.25, 5.67], [6.94, 4.526, 12.987], [9.456, 5.36, 5.374], [10.25, 6.677, 11.921], [3.315, 7.041, 8.675], [1.012, 7.447, 11.245], [7.232, 1.407, 13.79], [8.207, 6.273, 7.521], [3.06, 4.377, 6.429], [7.349, 2.369, 7.118], [6.571, 7.578, 18.273], [10.088, 5.16, 23.574], [6.592, 7.967, 23.629], [8.302, 10.128, 19.543], [1.342, 9.118, 23.198], [10.09, 10.41, 23.575], [8.339, 3.868, 23.203], [6.619, 6.257, 19.912], [1.34, 7.648, 21.808], [1.338, 5.124, 21.616], [3.089, 5.16, 23.57], [3.217, 3.749, 19.308], [10.026, 8.977, 19.575], [3.09, 1.285, 22.1], [8.448, 3.496, 17.941], [8.342, 9.117, 23.203], [6.587, 2.718, 23.63], [6.589, 1.281, 22.105], [1.34, 3.868, 23.198], [8.338, 2.397, 21.816], [6.69, 1.052, 19.924], [3.091, 6.534, 22.1], [8.412, 4.949, 19.477], [4.848, 10.374, 21.617], [10.151, 3.749, 19.822], [3.091, 7.97, 23.625], [4.845, 5.125, 21.618], [4.84, 3.868, 23.2], [3.067, 6.212, 19.95], [1.204, 3.48, 17.792], [1.351, 10.05, 19.547], [8.341, 7.647, 21.814], [8.09, 8.941, 17.822], [8.388, 6.334, 17.955], [8.339, 5.121, 21.62], [3.09, 7.601, 18.032], [10.135, 7.587, 18.034], [2.981, 2.079, 18.109], [4.843, 7.649, 21.812], [10.088, 1.282, 22.103], [3.044, 0.973, 19.932], [5.446, 3.772, 17.512], [3.152, 8.987, 19.613], [6.582, 9.0, 19.836], [8.339, 10.372, 21.62], [6.716, 2.329, 18.258], [6.589, 5.158, 23.577], [10.039, 1.017, 20.003], [4.789, 6.246, 18.035], [3.687, 5.163, 15.47], [1.338, 10.374, 21.616], [10.1, 2.328, 18.43], [10.093, 7.97, 23.626], [4.869, 10.167, 19.485], [4.844, 9.118, 23.201], [1.338, 2.397, 21.809], [1.386, 4.954, 19.429], [7.38, 1.3, 15.434], [4.912, 1.194, 18.097], [3.233, 7.969, 16.118], [6.591, 6.532, 22.104], [4.841, 2.399, 21.81], [10.089, 6.533, 22.102], [6.59, 10.408, 23.579], [3.091, 10.411, 23.568], [1.326, 6.29, 17.899], [3.088, 2.72, 23.624], [4.994, 8.906, 17.85], [4.883, 4.869, 19.511], [1.215, 0.922, 18.066], [10.09, 2.72, 23.627], [10.123, 6.253, 19.902], [6.321, 7.104, 16.253], [5.154, 9.259, 15.389], [10.296, 0.518, 15.342], [0.6, 2.524, 13.845], [5.429, 5.271, 16.135], [1.368, 8.818, 17.894], [1.982, 3.706, 15.56], [1.817, 10.104, 16.023], [2.892, 1.782, 16.197], [9.841, 8.215, 16.125], [8.44, 0.955, 17.923], [6.641, 5.163, 14.452], [2.965, 6.804, 14.092], [7.456, 9.059, 14.91], [8.192, 6.977, 15.014], [5.502, 9.541, 11.65], [8.563, 10.059, 16.08], [6.62, 3.711, 19.744]]}, "structure_after_r2SCAN": {"cell_angstrom": [10.5, 10.5, 29.0], "elements": "Si Si Si O O O O O Si O O O O O O O O O Si O Si O O O Si O O O O O Si O Si O O Si Si O Si Si Si O O O Si O O O Si O O Si O Si Si O O O O O O O O Si O O O Si Si O Si Si Hf O O Hf Hf O Hf O O O O O O Hf O Hf O Hf Hf O O Hf Hf O O O O Hf O O Hf O O O O Hf Hf Hf O Hf O O O O O Hf O O O O O Hf O Hf Hf O Hf O O O Hf O Hf O O O O O Hf O O O O Ca O O Zr O Ca Ca O O O O Ca O Ca Ca Zr O", "tags": "101000110010010110110100101010110101100011110110011011010001100101011000122122212221121222221212122211121121112211112121112121221111222221211121111111111111111111", "positions_angstrom": [[5.12, 6.23, 11.195], [5.356, 6.507, 5.989], [5.631, 1.381, 9.287], [4.18, 5.397, 5.828], [1.628, 4.806, 5.756], [1.114, 8.47, 7.923], [4.71, 2.021, 10.524], [8.559, 5.07, 12.602], [8.049, 5.33, 6.201], [6.78, 2.412, 8.654], [1.065, -0.006, 12.89], [6.089, 2.103, 6.137], [2.906, 4.525, 8.052], [2.561, 2.595, 11.967], [0.042, 10.028, 6.124], [9.087, 1.013, 13.17], [6.422, 0.229, 13.21], [6.75, 5.894, 5.396], [2.863, 5.621, 9.312], [3.994, 5.294, 10.444], [1.043, 8.726, 6.331], [5.454, 7.488, 10.023], [2.514, 9.02, 5.772], [9.442, 9.755, 8.457], [1.225, 2.231, 9.066], [4.476, 9.098, 7.675], [2.097, 8.066, 12.343], [7.927, 3.803, 6.709], [3.337, 9.5, 14.045], [8.487, 1.21, 6.906], [9.71, 5.184, 11.472], [1.082, 3.683, 9.445], [0.017, 8.71, 9.081], [2.005, 4.745, 13.506], [3.513, 2.834, 6.115], [2.461, 9.665, 12.742], [10.586, 0.982, 13.758], [0.571, 7.324, 5.67], [4.574, 1.642, 6.488], [4.758, 7.742, 8.509], [3.268, 1.514, 11.006], [0.179, 3.936, 11.758], [6.171, -0.019, 9.75], [3.384, -0.016, 11.637], [0.358, 5.767, 6.109], [2.237, 1.228, 9.764], [0.764, 8.848, 10.486], [5.62, 6.753, 7.572], [9.351, 6.058, 8.635], [1.622, 6.226, 10.236], [9.122, 5.116, 9.95], [4.083, 9.208, 6.094], [4.814, 7.16, 12.464], [1.42, 3.524, 12.686], [9.804, 0.37, 7.328], [9.558, 7.464, 9.35], [4.896, 7.964, 5.37], [0.142, 5.61, 7.73], [4.504, 1.344, 8.093], [7.152, 2.794, 13.068], [6.187, 5.062, 11.684], [0.369, 1.413, 8.033], [4.37, 0.25, 5.67], [7.09, 4.402, 12.889], [9.456, 5.36, 5.374], [10.353, 6.648, 11.923], [3.315, 7.041, 8.675], [1.104, 7.412, 11.217], [7.501, 1.286, 13.722], [8.207, 6.273, 7.521], [3.06, 4.377, 6.429], [7.349, 2.369, 7.118], [6.983, 7.429, 18.171], [10.52, 4.997, 23.468], [7.023, 7.804, 23.523], [8.711, 9.981, 19.436], [1.774, 8.955, 23.092], [10.522, 10.247, 23.469], [8.771, 3.704, 23.097], [7.042, 6.098, 19.806], [1.772, 7.485, 21.702], [1.77, 4.961, 21.51], [3.521, 4.997, 23.463], [3.641, 3.604, 19.217], [10.429, 8.828, 19.452], [3.522, 1.121, 21.993], [8.868, 3.356, 17.847], [8.774, 8.954, 23.096], [7.019, 2.554, 23.524], [7.021, 1.118, 21.999], [1.771, 3.705, 23.091], [8.769, 2.234, 21.71], [7.115, 0.902, 19.81], [3.523, 6.371, 21.993], [8.832, 4.802, 19.371], [5.28, 10.21, 21.511], [10.574, 3.597, 19.724], [3.523, 7.807, 23.519], [5.277, 4.961, 21.512], [5.272, 3.705, 23.094], [3.477, 6.068, 19.842], [1.628, 3.339, 17.7], [1.76, 9.907, 19.444], [8.772, 7.484, 21.707], [8.469, 8.81, 17.707], [8.805, 6.197, 17.86], [8.771, 4.958, 21.513], [3.496, 7.467, 17.946], [10.554, 7.442, 17.92], [3.408, 1.945, 18.012], [5.274, 7.485, 21.705], [10.52, 1.119, 21.996], [3.468, 0.826, 19.82], [5.845, 3.641, 17.407], [3.568, 8.846, 19.515], [7.001, 8.842, 19.743], [8.771, 10.209, 21.514], [7.125, 2.19, 18.145], [7.021, 4.995, 23.47], [10.464, 0.861, 19.895], [5.192, 6.117, 17.961], [3.936, 5.064, 15.438], [1.77, 10.21, 21.509], [10.518, 2.182, 18.336], [10.525, 7.806, 23.52], [5.293, 10.022, 19.38], [5.276, 8.955, 23.094], [1.77, 2.234, 21.702], [1.806, 4.81, 19.323], [7.691, 1.162, 15.36], [5.333, 1.057, 17.996], [3.65, 7.848, 16.029], [7.023, 6.368, 21.997], [5.272, 2.236, 21.704], [10.521, 6.37, 21.995], [7.022, 10.245, 23.472], [3.523, 10.248, 23.462], [1.739, 6.147, 17.785], [3.52, 2.557, 23.517], [5.41, 8.769, 17.751], [5.31, 4.718, 19.419], [1.639, 0.783, 17.966], [10.522, 2.556, 23.521], [10.553, 6.103, 19.788], [6.709, 6.96, 16.155], [5.526, 9.087, 15.291], [10.621, 0.41, 15.278], [0.79, 2.466, 13.822], [5.702, 5.164, 16.061], [1.779, 8.679, 17.791], [2.323, 3.55, 15.47], [2.18, 10.005, 15.948], [3.291, 1.647, 16.096], [10.224, 8.075, 16.014], [8.864, 0.817, 17.811], [6.8, 5.024, 14.35], [3.183, 6.72, 14.062], [7.834, 8.921, 14.79], [8.535, 6.836, 14.865], [5.677, 9.463, 11.586], [8.912, 9.918, 15.986], [7.036, 3.554, 19.641]]}, "run_times": ["melt and quench of 2 cells with the learned potential PET-MAD, 64 runs (162 atoms): 1,955 to 5,903 s each on 4 vCPUs (AMD EPYC, Intel Xeon).", "r²SCAN relaxation, 127 runs (162 atoms): 81 to 926 s each on 16 vCPUs (AMD EPYC, Intel Xeon).", "HSE06 single point, 4 runs (162 atoms): 489 to 983 s each on 16 vCPUs (AMD EPYC, Intel Xeon)."]}